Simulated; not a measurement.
{"formula": "Sr2PuO5", "space_group": "C2/c", "property": "refractive index and optical absorption", "method": {"name": "r²SCAN by independent particles, moved to HSE06's gap, without excitons, local fields, phonons or spin–orbit coupling", "program": "dft", "known_error": "We have no test on magnets, and in our tests on 54 other crystals with direct gaps over 1.2 eV, it missed the refractive index measured below the gap by 3% on average."}, "notes": ["Spin–orbit coupling, which is left out, splits a partly filled f shell, and may change the gap and this spectrum markedly.", "The onsets share the error of HSE06's gap. We have no test on such magnets, and in our tests on four magnetic dioxides of actinides HSE06 missed the measured gap by 0.3 eV on average.", "The remaining notes are on the crystal's structure and ground state.", "A partly filled 5f shell has several states in r²SCAN, and a calculation can end in one that is up to 0.1 eV per atom above the lowest, with another gap and another ranking of the magnetic orders.", "r²SCAN puts the filled 5f levels of plutonium too high and the empty ones too low, so the real gap may be much wider than r²SCAN's, as it was by 1.5 to 2 eV in our tests of three dioxides.", "With spin–orbit coupling a gap in r²SCAN is usually too narrow, so it needn't be nearer the real one than the gap without.", "r²SCAN can choose the wrong magnetic order, or give one to a crystal that really has none."], "caution": "Some of these results are doubtful; see the notes after them.", "values": {"refractive_index_at_long_wavelengths": 1.99, "electronic_permittivity": 3.95, "refractive_index_at_589_nm": 2.05, "refractive_index_at_589_nm_by_polarisation": {"at 7° from c": 2.0, "along b": 2.05, "nearly perpendicular to the bc plane": 2.08}, "birefringence_at_long_wavelengths": 0.1, "birefringence_at_589_nm": 0.078, "abbe_number": 20, "onset_of_direct_absorption_at_1_per_μm_eV": 3.07, "onset_above_band_gap_eV": 0.29, "onset_of_direct_absorption_at_10_per_μm_eV": 4.18, "direct_absorption_at_589_nm_per_μm": 0, "efficiency_of_an_ideal_solar_cell_0.5_μm_thick_by_direct_absorption_percent": 3.7}, "structure": {"cell": {"a": 11.718, "b": 5.67, "c": 8.163, "beta": 109.46}, "sites": [["Sr", "8f", 0.1688, 0.461, 0.3334], ["Pu", "4a", 0, 0, 0], ["O", "4e", 0, 0.1477, 0.25], ["O", "8f", 0.1316, 0.2206, 0.0262], ["O", "8f", 0.1365, 0.2459, 0.6014]], "relaxed_in": "r²SCAN", "starting_structure": "a calculated one from the Alexandria database"}, "ground_state": {"method": "r²SCAN", "program": "dft", "energy_above_hull_meV_per_atom": 0, "magnetic_order": "antiferromagnetic", "kind_of_order_is_decided_in_this_method": false}, "notes_on_the_results": {"notes": ["Every transition is moved up by 1.83 eV, which makes the least direct gap 2.78 eV, as in HSE06. That is also its band gap.", "The transition across r²SCAN's least direct gap is forbidden or nearly so: its Kane energy 2|p|²/m is under 0.01 eV. No transition at that point up to 3.0 eV higher has a mean Kane energy of 1 eV.", "Some polarisation reaches 1 per μm at 2.88 eV, and each has done so by 4.05 eV. But they don't all reach it at once until 4.23 eV.", "Up to 10 eV, the mean ε₂, smoothed by 0.1 eV, has peaks of 0.56 at 3.7 eV, 1.9 at 4.4 eV and 4.3 at 7.3 eV.", "Sunlight (AM1.5G) offers 3.3 mA/cm² above the band gap of 2.78 eV, of which a film 500 nm thick on a mirror, with no reflection at its front, absorbs 1.6. With only the radiative loss of a perfect absorber with that gap, a film's efficiency would be 3.7%. That is as uncertain as the absorption near the edge.", "The shift exceeds the gap that it corrects, so the strength of the absorption near the edge is uncertain. Where that absorption is strong, the index is uncertain too, even at long wavelengths. In a magnet one shift for all transitions is crude, and those within an ion's own shell, which colour many such crystals, are missing. With Pu, spin–orbit coupling could lower the edge by anything from almost nothing to about 1.2 eV, and no value from this spectrum is corrected for that. If p, d or f levels of Pu form a band edge, spin–orbit coupling mixes them, which can brighten a weak or forbidden transition, though not one that parity forbids, and can shrink the spread between polarisations. r²SCAN misplaces the f levels of Pu, so the transitions from or to them are unreliable.", "The remaining notes are on the crystal's structure and ground state.", "The ground state's moments on plutonium are the spins alone, without the orbital moments that spin–orbit coupling brings. The real moments on plutonium, and their order, may be quite different, or they may vanish.", "The magnetic order is undecided, since the lowest states are too close to rank with confidence.", "The gap depends on the order: in r²SCAN and on the same k-points, another state, with a net moment of 2.0 μB per formula unit, has a gap that is 0.11 eV narrower.", "The ground state's band edges weren't searched for again with spin–orbit coupling, so its gap with that may be too wide."]}, "run_times": {"this_property": ["HSE06 single point with band energies, 2 runs (32 atoms, 18 k-points, bands at 6 k-points, spin-polarised): 17 to 18 min each on 32 vCPUs (Intel Xeon).", "PBEsol+U single point, 2 runs (32 atoms, 8 k-points, spin-polarised): 37 to 46 s each on 4 vCPUs (Intel Xeon).", "PBEsol+U search for the lowest filling of the orbitals (32 atoms, 8 k-points, spin-polarised, light settings): 6.6 min on 4 vCPUs (Intel Xeon).", "r²SCAN single point with independent-particle optics, 2 runs (32 atoms, 120 k-points, spin-polarised): 3.5 min (1 k-point for the optics, 131 empty bands) and 76 min (193 empty bands, k·p interpolation between the k-points) on 16 vCPUs.", "Together these used 40 vCPU-hours."]}}